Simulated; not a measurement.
{"formula": "Co2Al5", "space_group": "P6_3/mmc", "property": "relaxed structure and ground state", "method": {"name": "vdW-DF-cx", "program": "VASP 6.6.1", "in_general": "The crystal is relaxed with density functional theory in VASP, a plane-wave PAW code, using vdW-DF-cx, a nonlocal van der Waals functional, with spin. DFT starts from a learned potential's guess (PET-MAD or PET-OMat) where that lies near the starting structure, and from the starting structure too where the guess goes far. A few collinear magnetic orders are tried wherever a moment survives, and the relaxation keeps the starting symmetry unless such an order lowers it. All this is at 0 K, for perfectly ordered crystals, without zero-point energy, spin–orbit coupling or a Hubbard U. VASP gives the energies, forces and stresses, and our own optimiser moves the atoms and the cell, with the stress corrected for the finite cutoff."}, "values": {"volume_Å3_per_atom": 13.6, "density_g_per_cm3": 4.41, "formation_energy_eV_per_atom": -0.456, "band_gap_eV": 0.0, "magnetic_order": "none"}, "structure": {"cell": {"a": 7.634, "c": 7.542}, "sites": [["Co", "2c", "1/3", "2/3", 0.25], ["Co", "6h", 0.8729, 0.7458, 0.25], ["Al", "2a", 0, 0, 0], ["Al", "6h", 0.5325, 0.065, 0.25], ["Al", "12k", 0.1944, 0.3888, 0.0602]], "relaxed_in": "vdW-DF-cx", "starting_structure": "a measured one from the Crystallography Open Database", "before_relaxation": {"space_group": "P6_3/mmc", "cell": {"a": 7.656, "c": 7.539}, "sites": [["Co", "2c", "1/3", "2/3", 0.25], ["Co", "6h", 0.872, 0.744, 0.25], ["Al", "2a", 0, 0, 0], ["Al", "6h", 0.533, 0.066, 0.25], ["Al", "12k", 0.196, 0.392, 0.061]]}}, "measured": ["Measured at an unlisted temperature: a = 7.656 Å and c = 7.539 Å (Bradley and Cheng, Zeitschrift für Kristallographie, 1938; COD 1010445). Cells that old were often given in kX units, and so may be 0.2% too short. The relaxed volume is 0.5% smaller. In the measured cell, the relaxed fractional coordinates put every atom within 0.03 Å of its measured place."], "notes_on_the_results": {"notes": ["Relaxed Co₂Al₅: space group P6_3/mmc, 28 atoms in the primitive cell, 13.60 Å³ per atom, 4.41 g/cm³", "Neighbours: Co1 has 9 Al (6 at 2.33 and 3 at 2.63 Å). Co2 has 10 Al at 2.40 to 2.68 Å and 2 Co at 2.91 Å [icosahedron]. Al1 has 6 Co at 2.53 Å and 6 Al at 2.61 Å [icosahedron]. Al2 has 3 Co (2 at 2.40 and 1 at 2.63 Å) and 10 Al (4 at 2.74, 4 at 2.96 and 2 at 3.07 Å). Al3 has 4 Co (1 at 2.33, 1 at 2.50 and 2 at 2.68 Å) and 8 Al at 2.61 to 2.96 Å.", "Formation energy: −0.456 eV per atom, from ferromagnetic hcp Co (space group P6_3/mmc) and fcc Al (space group Fm-3m).", "Magnetism: no moments. No lower state came from starting with parallel or opposed spins.", "Band gap (vdW-DF-cx): none, so it is a metal. The density of states at the Fermi level, averaged over about 0.1 eV, is 0.13 per eV per atom."]}, "run_times": {"this_calculation": ["The learned potential PET-OMat, first guess at the structure, which DFT may not use (28 atoms): 12 s on 4 vCPUs (AMD EPYC).", "VASP, vdW-DF-cx single point, 10 runs: from 1.9 min (28 atoms, 150 k-points, light settings) to 9.0 min (56 atoms, 75 k-points, spin-polarised, light settings) on 32 vCPUs, summing to 38 min.", "The learned potential PET-OMat, finite-difference Hessian to precondition DFT's relaxation, 2 runs (28 atoms): 10 to 11 s each on 4 vCPUs (Intel Xeon).", "VASP, vdW-DF-cx relaxation, 2 runs (28 atoms, 4 steps): 7.8 min (162 k-points) and 12 min (4×4×4 k-mesh) on 32 vCPUs.", "VASP, vdW-DF-cx single point with band energies (28 atoms, 150 k-points, bands at 56 k-points): 5.2 min on 32 vCPUs (AMD EPYC).", "Together these used 34 vCPU-hours."]}}